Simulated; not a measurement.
{"formula": "YScAg4", "space_group": "Cmmm", "property": "Bader charges", "method": {"name": "r²SCAN, with Bader's analysis of the density", "program": "our DFT code", "known_error": "In our tests on over 100 crystals, our DFT code's and VASP's mean charges of an element differed by 0.01 e in the median, and by about 0.3 e at most, in perchlorates, where our DFT code's match a calculation with all the electrons."}, "notes": ["A Bader charge is not an oxidation state: in a salt it's usually smaller, and in an alloy it also counts how the atoms share the space.", "Our own script averages the atoms' charges, and gives any maximum of the density on a bond between two like atoms of a non-metal or metalloid to those atoms.", "Electrons between the atoms, as in an electride, count as an atom's unless the density has a maximum there."], "values": {"mean_charges_e": {"Y": 1.67, "Sc": 1.57, "Ag": -0.81}, "mean_basin_volumes_Å3": {"Y": 15.1, "Sc": 12.0, "Ag": 23.1}}, "structure": {"cell": {"a": 5.138, "b": 9.079, "c": 5.123}, "sites": [["Y", "2a", 0, 0, 0], ["Sc", "2c", 0.5, 0, 0.5], ["Ag", "4i", 0, 0.3339, 0], ["Ag", "4j", 0, 0.1732, 0.5]], "relaxed_in": "r²SCAN", "starting_structure": "a calculated one from the Alexandria database"}, "ground_state": {"method": "r²SCAN", "program": "our DFT code", "energy_above_hull_meV_per_atom": 13, "magnetic_order": "none"}, "run_times": {"this_property": ["Our DFT code, r²SCAN single point with Bader charges (6 atoms, 720 k-points): 47 s on 4 vCPUs (Intel Xeon)."]}}